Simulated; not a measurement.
{"formula": "Fe5Ni3", "space_group": "Fmmm", "property": "Bader charges", "method": {"name": "r²SCAN, with Bader's analysis of the density", "program": "our DFT code", "known_error": "In our tests on over 100 crystals, our DFT code's and VASP's mean charges of an element differed by 0.01 e in the median, and by about 0.3 e at most, in perchlorates, where our DFT code's match a calculation with all the electrons."}, "notes": ["Sites are numbered by element in the order of the structure's list, and are given only where an element's atoms differ by 0.05 e or more.", "A Bader charge is not an oxidation state: in a salt it's usually smaller, and in an alloy it also counts how the atoms share the space.", "Our own script averages the atoms' charges, and gives any maximum of the density on a bond between two like atoms of a non-metal or metalloid to those atoms.", "Electrons between the atoms, as in an electride, count as an atom's unless the density has a maximum there.", "The remaining notes are on the crystal's structure and ground state.", "r²SCAN puts the magnetic metals Cr, Fe and Co too low in energy beside many of their compounds, so one that has been made can seem unstable, most of all where that element is among its competing phases.", "r²SCAN can give a metal moments that are too large, or that the real one lacks, and can choose the wrong order."], "caution": "The crystal's structure or ground state is in some doubt; see the notes after the results.", "structure": {"cell": {"a": 4.97, "b": 7.279, "c": 10.084}, "sites": [["Fe", "4a", 0, 0, 0], ["Fe", "16j", 0.25, 0.25, 0.1262], ["Ni", "4b", 0, 0, 0.5], ["Ni", "8i", 0, 0, 0.2527]], "relaxed_in": "r²SCAN", "starting_structure": "a calculated one from the Alexandria database"}, "values": {"mean_charges_e": {"Fe": 0.21, "Ni": -0.36}, "charges_of_unlike_sites_e": {"Fe1": 0.15, "Fe2": 0.23}, "mean_basin_volumes_Å3": {"Fe": 11.1, "Ni": 11.9}}, "ground_state": {"method": "r²SCAN", "program": "our DFT code", "energy_above_hull_meV_per_atom": 54, "magnetic_order": "ferromagnetic"}, "notes_on_the_results": {"notes": ["The remaining notes are on the crystal's structure and ground state.", "Another structure of this formula, one from Alexandria in space group Cmmm, lies 8 meV per atom below the crystal."]}, "run_times": {"this_property": ["Our DFT code, r²SCAN single point with Bader charges (8 atoms, 1,024 k-points, spin-polarised): 42 s on 16 vCPUs (AMD EPYC)."]}}